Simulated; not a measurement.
{"formula": "La3ScNi8", "space_group": "R3m", "property": "electric field gradients and quadrupole couplings", "method": {"name": "r²SCAN", "program": "our DFT code", "known_error": "In our tests on 74 crystals, 83 quadrupole couplings of various elements lay typically 10% from the measured ones, and within 25% four times in five, though small ones can be far off."}, "notes": ["The gradients are for atoms at rest. Vzz is the tensor's principal value of largest size. A coupling is the size of eQVzz/h, for the isotope's tabulated quadrupole moment Q (Stone, IAEA, INDC(NDS)-0833, 2021). A site's number counts its element's sites in the structure's order.", "The gradient at Ni1, Ni2, Ni3 and Ni4 is less sure than the known error says. In our repeats of gradients over 0.3 × 10²¹ V/m² that passed our other checks, our DFT code's and VASP's sizes differed by over a quarter at 17 of 48 sites of Ni and 12 of 44 of Ir, against 4% of all others."], "structure": {"cell": {"a": 5.082, "c": 25.049}, "sites": [["La", "3a", 0, 0, 0], ["La", "3a", 0, 0, 0.126], ["La", "3a", 0, 0, 0.5055], ["Sc", "3a", 0, 0, 0.6285], ["Ni", "3a", 0, 0, 0.3139], ["Ni", "3a", 0, 0, 0.8148], ["Ni", "9b", 0.1665, 0.8335, 0.9012], ["Ni", "9b", 0.1689, 0.8311, 0.395]], "relaxed_in": "r²SCAN", "starting_structure": "a calculated one from the Alexandria database"}, "values": {"sites": {"La1": {"Vzz_1e21_V_per_m2": 6.2, "asymmetry": 0.0, "isotope": "139La", "quadrupole_coupling_size_MHz": 30.9, "highest_NQR_line_MHz": 6.62}, "La2": {"Vzz_1e21_V_per_m2": -0.36, "asymmetry": 0.0, "isotope": "139La", "quadrupole_coupling_size_MHz": 1.81, "highest_NQR_line_MHz": 0.388}, "La3": {"Vzz_1e21_V_per_m2": -4.77, "asymmetry": 0.0, "isotope": "139La", "quadrupole_coupling_size_MHz": 23.8, "highest_NQR_line_MHz": 5.09}, "Sc": {"Vzz_1e21_V_per_m2": -0.22, "asymmetry": 0.0, "Vzz_axis": "along c (towards a neighbouring La)", "isotope": "45Sc", "quadrupole_coupling_size_MHz": 1.19, "highest_NQR_line_MHz": 0.255}, "Ni1": {"Vzz_1e21_V_per_m2": -2.54, "asymmetry": 0.0, "isotope": "61Ni", "quadrupole_coupling_size_MHz": 9.96, "highest_NQR_line_MHz": 4.98}, "Ni2": {"Vzz_1e21_V_per_m2": -4.46, "asymmetry": 0.0, "isotope": "61Ni", "quadrupole_coupling_size_MHz": 17.5, "highest_NQR_line_MHz": 8.74}, "Ni3": {"Vzz_1e21_V_per_m2": -3.42, "asymmetry": 0.62, "isotope": "61Ni", "quadrupole_coupling_size_MHz": 13.4, "highest_NQR_line_MHz": 7.11}, "Ni4": {"Vzz_1e21_V_per_m2": -3.58, "asymmetry": 0.66, "isotope": "61Ni", "quadrupole_coupling_size_MHz": 14.0, "highest_NQR_line_MHz": 7.49}}}, "ground_state": {"method": "r²SCAN", "program": "our DFT code", "energy_above_hull_meV_per_atom": 41, "magnetic_order": "none"}, "notes_on_the_results": {"notes": ["At La1, La2, La3, Ni1, Ni2, Ni3 and Ni4, a coarser mesh of k-points may change the gradient by up to a quarter, or by 0.04 × 10²¹ V/m² where it is small."]}, "run_times": {"this_property": ["Our DFT code, r²SCAN single point with electric field gradients (12 atoms, 1,323 k-points): 45 s on 16 vCPUs (Intel Xeon).", "Our DFT code, r²SCAN single point with electric field gradients (12 atoms, 500 k-points): 2.0 min on 4 vCPUs (Intel Xeon).", "Together these used 20 vCPU-minutes."]}}